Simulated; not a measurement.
{"formula": "BaScZn10", "space_group": "Pmmm", "property": "relaxed structure and formation energy", "method": {"name": "r²SCAN", "program": "dft", "known_error": "On alloys and other crystals with few anions or none in our tests, it missed measured formation enthalpies by 0.05 eV per atom and volumes by 1.5% on average. Its competing phases and elements may have used any of our builds. Put on one zero, their energies agreed within 0.13 meV per atom in nine of ten, but about one magnetic run in fifty ended in another state."}, "notes": ["A learned potential took the relaxation's first steps, and DFT finished it. No distortion of lower symmetry was looked for, except any that an order of spins or orbitals brings, so the crystal may be unstable against one.", "The hull is built from a list of measured and predicted phases of these elements, in the same method. Most of those were relaxed by a learned potential and then loosely by DFT, which in a few left the potential's cell as it was.", "In our tests the cohesive energies of 22 transition metals missed by 0.4 eV per atom on average, and a compound carries its elements' errors in proportion.", "The states at the Fermi level are averaged over about 0.1 eV.", "A label such as Zn1 counts that element's sites, in the structure's order.", "The formation energy is relative to bcc Ba, hcp Sc (ferromagnetic in r²SCAN, unlike the real metal; the moments lower that metal by about 40 meV per Sc atom) and hcp Zn.", "Our list of phases has no other structure of this formula, so none was compared."], "structure": {"cell": {"a": 4.166, "b": 5.436, "c": 9.312}, "sites": [["Ba", "1a", 0, 0, 0], ["Sc", "1g", 0, 0.5, 0.5], ["Zn", "1d", 0.5, 0, 0.5], ["Zn", "1f", 0.5, 0.5, 0], ["Zn", "2q", 0, 0, 0.349], ["Zn", "2r", 0, 0.5, 0.1882], ["Zn", "4v", 0.5, 0.2652, 0.2742]], "relaxed_in": "r²SCAN", "before_relaxation": {"source": "a calculated one from the Alexandria database", "space_group": "Pmmm", "cell": {"a": 4.265, "b": 5.469, "c": 9.417}, "sites": [["Ba", "1a", 0, 0, 0], ["Sc", "1g", 0, 0.5, 0.5], ["Zn", "1d", 0.5, 0, 0.5], ["Zn", "1f", 0.5, 0.5, 0], ["Zn", "2q", 0, 0, 0.3489], ["Zn", "2r", 0, 0.5, 0.1898], ["Zn", "4v", 0.5, 0.2627, 0.272]]}}, "values": {"formation_energy_eV_per_atom": -0.201, "energy_above_hull_meV_per_atom": 79, "cohesive_energy_eV_per_atom": 1.93, "band_gap_eV": 0.0, "states_at_fermi_level_per_eV_per_atom": 0.33, "unenhanced_sommerfeld_coefficient_mJ_per_K2_per_mol_of_atoms": 0.78, "density_g_per_cm3": 6.58, "volume_Å3_per_atom": 17.57, "magnetic_order": "none", "dimensions_of_bonding": 3, "is_polar": false, "nearest_neighbours_Å": {"Zn–Zn": 2.51, "Sc–Zn": 2.9, "Ba–Zn": 3.23}, "neighbours": {"Ba": "18 Zn at 3.23 to 3.60 Å and 2 Ba at 4.17 Å", "Sc": "18 Zn at 2.90 to 3.42 Å", "Zn1": "8 Zn (4 at 2.51 and 4 at 2.55 Å) and 4 Sc at 3.42 Å [icosahedron]", "Zn2": "8 Zn (4 at 2.72 and 4 at 2.85 Å) and 4 Ba at 3.42 Å [distorted icosahedron]", "Zn3": "9 Zn at 2.51 to 3.10 Å, 2 Sc at 3.06 Å and 1 Ba at 3.25 Å", "Zn4": "8 Zn (4 at 2.57, 2 at 2.72 and 2 at 3.10 Å), 1 Sc at 2.90 Å and 2 Ba at 3.23 Å", "Zn5": "8 Zn at 2.55 to 2.88 Å, 2 Sc at 3.22 Å and 2 Ba at 3.60 Å [icosahedron]"}, "lowest_mixture_of_other_formulas": [{"formula": "BaZn5", "space_group": "Cmcm", "share_of_atoms": 0.375, "formation_energy_eV_per_atom": -0.26, "structure_is_from": "the Materials Project"}, {"formula": "ScZn3", "space_group": "Pnma", "share_of_atoms": 0.333, "formation_energy_eV_per_atom": -0.359, "structure_is_by_analogy": true}, {"formula": "BaZn13", "space_group": "Fm-3c", "share_of_atoms": 0.292, "formation_energy_eV_per_atom": -0.216, "structure_is_from": "the Materials Project"}], "energy_above_that_mixture_meV_per_atom": 79}, "notes_on_the_results": {"notes": ["No lower state came from starting with parallel or opposed spins."]}, "run_times": {"relaxation_and_ground_state": ["The learned potential PET-MAD, first guess at the structure, which DFT may not use (12 atoms): 17 s on 4 vCPUs (AMD EPYC).", "r²SCAN single point, 9 runs (12 atoms): from 14 s (150 k-points, light settings) to 42 s (150 k-points, spin-polarised, light settings) on 4 vCPUs (Intel Xeon), summing to 3.9 min.", "r²SCAN single point, 6 runs: from 7 s (24 atoms, 96 k-points, spin-polarised, light settings) to 25 s (24 atoms, 84 k-points, spin-polarised, light settings) on 16 vCPUs, summing to 94 s.", "r²SCAN relaxation (12 atoms, 180 k-points, 7 steps): 9 s on 16 vCPUs (AMD EPYC).", "r²SCAN single point with band energies (12 atoms, 210 k-points, bands at 210 k-points): 24 s on 16 vCPUs (Intel Xeon).", "Together these used 50 vCPU-minutes."]}}